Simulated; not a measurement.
{"formula": "Rb2MnSnSe4", "space_group": "Fddd", "property": "orbital make-up of the electronic states", "method": {"name": "r²SCAN+rVV10, with Löwdin's projections of the states", "program": "our DFT code", "known_error": "In our tests on 61 crystals, our DFT code and VASP agreed within 0.05 eV on a centre and 1 point on a share nine times in ten, but another choice of orbitals often changes a share by 10 to 60% of itself, and typically moves a centre by 0.1 eV, or by 0.3 for an early metal's d and 0.7 for a metal's p."}, "notes": ["Our DFT code projects the states on free atoms' orbitals, made orthogonal by Löwdin's method, and our own script averages over energy, so counts and shares are approximate.", "A shell's centre is the mean energy of the middle 80% of its filled states, over all its element's atoms, and its marks are the means around their 10% and 90% points. Its count includes its share of the bonds, so a formally empty shell has one too.", "Energies are from the valence-band top, and states are counted down to −12 eV, or −17 for Rb 4p, Sn 5s, Sn 5p and Se 4p. A shell may have gaps between its marks, so its centre is a mean and needn't be a level. Weight in a distant band can pull a mark far out, and the centre too.", "The shares of the highest filled and the lowest empty state are means over any states that are degenerate with them. Those within 0.3 eV can differ, since a flatter band nearby can outweigh that state.", "The rest of the states lies in shells that aren't named, such as most elements' outer s, or in no orbital, as between the atoms. Most metals' empty p shells aren't projected on, so their neighbours' counts and shares take in part of that weight.", "These states are calculated without spin–orbit coupling, which would split Rb 4p, Se 4p and Sn 5p.", "The remaining notes are on the crystal's structure and ground state.", "Without a U, the gap in r²SCAN+rVV10 of a compound with moments on an open d shell can be several times too narrow.", "r²SCAN+rVV10 can choose the wrong magnetic order, or give one to a crystal that really has none."], "structure": {"origin_choice": 2, "cell": {"a": 6.283, "b": 14.004, "c": 23.646}, "sites": [["Rb", "16g", 0.125, 0.125, 0.4424], ["Mn", "8a", 0.125, 0.125, 0.125], ["Sn", "8b", 0.125, 0.125, 0.625], ["Se", "32h", 0.1197, 0.2732, 0.9348]], "relaxed_in": "r²SCAN+rVV10", "starting_structure": "a calculated one, made by putting other elements into a structure from the Materials Project or the Crystallography Open Database and relaxing it with the learned potential PET-OMat"}, "values": {"filled_shells": {"Rb 4p": {"electrons_per_atom": 6.0, "centre_eV": -10.79, "lower_mark_eV": -10.9, "upper_mark_eV": -10.7}, "Mn 3d": {"electrons_per_atom": 5.3, "centre_eV": -2.43, "lower_mark_eV": -3.3, "upper_mark_eV": -0.5}, "Sn 5s": {"electrons_per_atom": 1.2, "centre_eV": -8.03, "lower_mark_eV": -13.1, "upper_mark_eV": -6.1}, "Sn 5p": {"electrons_per_atom": 2.2, "centre_eV": null, "lower_mark_eV": null, "upper_mark_eV": -2.2}, "Se 4p": {"electrons_per_atom": 4.8, "centre_eV": -1.86, "lower_mark_eV": -4.0, "upper_mark_eV": -0.4}}, "shares_within_0.3_eV_of_the_valence_band_top_percent": {"Se 4p": 75, "Mn 3d": 20, "Sn 5p": 1, "the rest": 3}, "shares_within_0.3_eV_of_the_conduction_band_bottom_percent": {"Se 4p": 44, "Sn 5s": 25, "Mn 3d": 5, "Sn 5p": 1, "the rest": 25}, "shares_of_the_highest_filled_state_percent": {"Se 4p": 79, "Mn 3d": 18, "the rest": 2}, "shares_of_the_lowest_empty_state_percent": {"Se 4p": 41, "Sn 5s": 23, "Mn 3d": 2, "the rest": 33}}, "ground_state": {"method": "r²SCAN+rVV10", "program": "our DFT code", "energy_above_hull_meV_per_atom": 27, "magnetic_order": "antiferromagnetic"}, "notes_on_the_results": {"notes": ["Part of Sn 5p lies far down, among the s bands, which pull its lower mark down to −12.3 eV, and can pull its centre too, which comes out at −5.13 eV, so neither is given as a value.", "The highest energy at which Rb 4p holds most of the states is −10.67 eV, and the next band begins 3.75 eV above that."]}, "run_times": {"this_property": ["Our DFT code, r²SCAN+rVV10 single point with density of states (32 atoms, 36 k-points, 200-point k-mesh for the density of states, spin-polarised): 6.8 min on 16 vCPUs (Intel Xeon)."]}}